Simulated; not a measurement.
{"material": "amorphous Ta₀.₉Zr₀.₁O₁.₄₉N₀.₆₄ on GaN", "family": "amorphous insulators on GaN and silicon carbide", "design": {"channel": "GaN", "host": "Ta", "guest": "Zr", "share": 0.1, "nitrogen": 0.3}, "what": "one periodic stack of amorphous Ta₀.₉Zr₀.₁O₁.₄₉N₀.₆₄ and GaN(0001), with two interfaces", "formula": "Ga120Ta29Zr3H18N143O53", "method": "Quenched from the melt with the learned potential PET-MAD, and partly relaxed in r²SCAN with the channel's inner planes held. The barriers use this stack's line-up, HSE06 edges for the channel, and dielectric-dependent PBE0 edges for the vibrating glass. The channel is two mirrored halves, whose backs are capped with hydrogen and face each other across a gap.", "check_against_measurements": {"summary": "Barriers for holes were compared with 18 photoemission values from three groups, mostly of simple oxides on GaN. A change of insulator within one group's values was 0.63 eV off, against 1.03 eV for predicting no change, but among the metal oxides alone it was hardly better than predicting no change. Barriers for electrons failed the same check (1.6 eV off, no better than no change), and oxynitrides, the interface's own dipole and the other properties are unchecked.", "properties": {"barrier for holes": {"bar": "missed, with an error in a change of 0.63 eV, where 0.5 was allowed and predicting no change gives 1.03", "least_change_taken_as_resolved": "0.65 eV"}}, "failed": {"barrier for electrons": "an error in a change of 1.63 eV, against a bar of 0.50 and 1.60 for predicting no change"}}, "known_limit": "Against 12 measured cases on GaN and SiC, ten of this method's conduction edges were within about 0.8 eV, as often high as low. MgO's was about 3 eV too low, and that of an oxide of Al and Ti 1.5 eV too high. So a change in the barrier for electrons between insulators was no better than predicting none.", "caveats": ["By our own rule, a cell is partly crystallised if its cations' strongest Bragg peak is over half a perfect crystal's. Glassy ones have 0.15 to 0.4 of it, and some lie between.", "The hybrid's gaps of these glasses can miss those of real films by about 2 eV either way. Silica's is 9.9 eV against a measured 8.9 (Afanas'ev and Stesmans, 2000), and MgO's barriers on GaN are 2.3 eV for holes and 0.1 for electrons, against a measured 1.2 and 2.8 (Supardan and colleagues, 2019)."], "against_photoemission": "This very pair wasn't compared. In the check's Ta₂O₅ on GaN, the insulator's conduction edge over the channel's valence edge is 0.78 eV above one group's measured value, and the barrier for holes is 0.44 eV above one group's measured value. Nitrogen moves the valence edge, and this design may miss by another amount.", "quench_ps": 13.8, "partly_crystallised": false, "strongest_bragg_peak_of_the_cations": 0.311, "barriers_ev": {"electrons": 0.309, "holes": 0.364}, "r2scan_gap_at_one_k_point_ev": 2.334, "largest_force_left_ev_angstrom": 0.379, "structure_from_learned_potential": {"lattice_angstrom": [[9.567, 5.524, 0.0], [-9.567, 5.524, 0.0], [0.0, 0.0, 44.115]], "sites_fractional": [["Ga", 0.9952, 0.5019, 0.6336], ["Ga", 0.1654, 0.837, 0.6351], ["Ga", 0.0001, 0.0068, 0.6362], ["Ga", 0.1667, 0.3385, 0.6377], ["Ga", 0.3269, 0.6705, 0.6348], ["Ga", 0.328, 0.1711, 0.6339], ["Ga", 0.4946, 0.5039, 0.6345], ["Ga", 0.6647, 0.8464, 0.6383], ["Ga", 0.498, 0.0122, 0.637], ["Ga", 0.6639, 0.3416, 0.637], ["Ga", 0.8339, 0.6718, 0.6359], ["Ga", 0.8359, 0.1741, 0.6317], ["N", 0.1612, 0.6698, 0.6203], ["N", 0.3306, 0.0047, 0.6211], ["N", 0.1637, 0.1729, 0.621], ["N", 0.3281, 0.5048, 0.6206], ["N", 0.496, 0.8414, 0.6228], ["N", 0.4967, 0.3372, 0.6207], ["N", 0.6657, 0.6762, 0.6236], ["N", 0.8329, 0.0033, 0.6212], ["N", 0.6667, 0.1757, 0.6212], ["N", 0.8289, 0.5039, 0.6208], ["N", 0.9993, 0.8392, 0.6222], ["N", 0.0036, 0.3388, 0.62], ["Ga", 0.1661, 0.667, 0.5766], ["Ga", 0.3334, 0.0004, 0.577], ["Ga", 0.1661, 0.1679, 0.577], ["Ga", 0.3318, 0.4998, 0.5769], ["Ga", 0.4999, 0.8346, 0.5779], ["Ga", 0.4999, 0.3338, 0.5769], ["Ga", 0.6667, 0.6684, 0.578], ["Ga", 0.8332, 0.9994, 0.577], ["Ga", 0.666, 0.168, 0.577], ["Ga", 0.8322, 0.4999, 0.5769], ["Ga", 0.0001, 0.8341, 0.5774], ["Ga", 0.0017, 0.3344, 0.5764], ["N", 0.0, 0.5, 0.5626], ["N", 0.1667, 0.8333, 0.5626], ["N", 0.0, 0.0, 0.5626], ["N", 0.1667, 0.3333, 0.5626], ["N", 0.3333, 0.6667, 0.5626], ["N", 0.3333, 0.1667, 0.5626], ["N", 0.5, 0.5, 0.5626], ["N", 0.6667, 0.8333, 0.5626], ["N", 0.5, 0.0, 0.5626], ["N", 0.6667, 0.3333, 0.5626], ["N", 0.8333, 0.6667, 0.5626], ["N", 0.8333, 0.1667, 0.5626], ["Ga", 0.0, 0.5, 0.5183], ["Ga", 0.1667, 0.8333, 0.5183], ["Ga", 0.0, 0.0, 0.5183], ["Ga", 0.1667, 0.3333, 0.5183], ["Ga", 0.3333, 0.6667, 0.5183], ["Ga", 0.3333, 0.1667, 0.5183], ["Ga", 0.5, 0.5, 0.5183], ["Ga", 0.6667, 0.8333, 0.5183], ["Ga", 0.5, 0.0, 0.5183], ["Ga", 0.6667, 0.3333, 0.5183], ["Ga", 0.8333, 0.6667, 0.5183], ["Ga", 0.8333, 0.1667, 0.5183], ["N", 0.1667, 0.6667, 0.5037], ["N", 0.3333, 1.0, 0.5037], ["N", 0.1667, 0.1667, 0.5037], ["N", 0.3333, 0.5, 0.5037], ["N", 0.5, 0.8333, 0.5037], ["N", 0.5, 0.3333, 0.5037], ["N", 0.6667, 0.6667, 0.5037], ["N", 0.8333, 1.0, 0.5037], ["N", 0.6667, 0.1667, 0.5037], ["N", 0.8333, 0.5, 0.5037], ["N", 0.0, 0.8333, 0.5037], ["N", 1.0, 0.3333, 0.5037], ["Ga", 0.1667, 0.6667, 0.4594], ["Ga", 0.3333, 1.0, 0.4594], ["Ga", 0.1667, 0.1667, 0.4594], ["Ga", 0.3333, 0.5, 0.4594], ["Ga", 0.5, 0.8333, 0.4594], ["Ga", 0.5, 0.3333, 0.4594], ["Ga", 0.6667, 0.6667, 0.4594], ["Ga", 0.8333, 1.0, 0.4594], ["Ga", 0.6667, 0.1667, 0.4594], ["Ga", 0.8333, 0.5, 0.4594], ["Ga", 0.0, 0.8333, 0.4594], ["Ga", 1.0, 0.3333, 0.4594], ["N", 0.0, 0.5, 0.4449], ["N", 0.1667, 0.8333, 0.4449], ["N", 0.0, 0.0, 0.4449], ["N", 0.1667, 0.3333, 0.4449], ["N", 0.3333, 0.6667, 0.4449], ["N", 0.3333, 0.1667, 0.4449], ["N", 0.5, 0.5, 0.4449], ["N", 0.6667, 0.8333, 0.4449], ["N", 0.5, 0.0, 0.4449], ["N", 0.6667, 0.3333, 0.4449], ["N", 0.8333, 0.6667, 0.4449], ["N", 0.8333, 0.1667, 0.4449], ["Ga", 0.0, 0.5, 0.4005], ["Ga", 0.1667, 0.8333, 0.4005], ["Ga", 0.0, 0.0, 0.4005], ["Ga", 0.1667, 0.3333, 0.4005], ["Ga", 0.3333, 0.6667, 0.4005], ["Ga", 0.3333, 0.1667, 0.4005], ["Ga", 0.5, 0.5, 0.4005], ["Ga", 0.6667, 0.8333, 0.4005], ["Ga", 0.5, 0.0, 0.4005], ["Ga", 0.6667, 0.3333, 0.4005], ["Ga", 0.8333, 0.6667, 0.4005], ["Ga", 0.8333, 0.1667, 0.4005], ["N", 0.1667, 0.6667, 0.386], ["N", 0.3333, 1.0, 0.386], ["N", 0.1667, 0.1667, 0.386], ["N", 0.3333, 0.5, 0.386], ["N", 0.5, 0.8333, 0.386], ["N", 0.5, 0.3333, 0.386], ["N", 0.6667, 0.6667, 0.386], ["N", 0.8333, 1.0, 0.386], ["N", 0.6667, 0.1667, 0.386], ["N", 0.8333, 0.5, 0.386], ["N", 0.0, 0.8333, 0.386], ["N", 1.0, 0.3333, 0.386], ["H", 0.3333, 1.0, 0.3629], ["H", 0.1667, 0.1667, 0.3629], ["H", 0.3333, 0.5, 0.3629], ["H", 0.5, 0.8333, 0.3629], ["H", 0.6667, 0.6667, 0.3629], ["H", 0.6667, 0.1667, 0.3629], ["H", 0.8333, 0.5, 0.3629], ["H", 0.0, 0.8333, 0.3629], ["H", 1.0, 0.3333, 0.3629], ["Ga", 0.0048, 0.4974, 0.001], ["Ga", 0.168, 0.832, 0.0005], ["Ga", 0.997, 0.9926, 0.0017], ["Ga", 0.1682, 0.3319, 0.9984], ["Ga", 0.3358, 0.6667, 0.9976], ["Ga", 0.3372, 0.1666, 0.9994], ["Ga", 0.5015, 0.4979, 0.9998], ["Ga", 0.6666, 0.8297, 0.9995], ["Ga", 0.4982, 0.9969, 1.0], ["Ga", 0.6697, 0.3331, 0.0012], ["Ga", 0.8361, 0.6634, 0.002], ["Ga", 0.8348, 0.1639, 0.0015], ["N", 0.1707, 0.6661, 0.0145], ["N", 0.3342, 0.0003, 0.0148], ["N", 0.1667, 0.1634, 0.0131], ["N", 0.3346, 0.5, 0.0136], ["N", 0.5004, 0.8322, 0.014], ["N", 0.5026, 0.3337, 0.015], ["N", 0.6681, 0.6644, 0.0146], ["N", 0.8308, 0.9957, 0.015], ["N", 0.6662, 0.1635, 0.0142], ["N", 0.8376, 0.4953, 0.0155], ["N", 0.0022, 0.8291, 0.0157], ["N", 0.0025, 0.3289, 0.015], ["Ga", 0.1678, 0.6668, 0.0585], ["Ga", 0.3335, 0.0002, 0.0588], ["Ga", 0.167, 0.1668, 0.0582], ["Ga", 0.3334, 0.5004, 0.0581], ["Ga", 0.4997, 0.8329, 0.0583], ["Ga", 0.5003, 0.3337, 0.0589], ["Ga", 0.6665, 0.6663, 0.0588], ["Ga", 0.8325, 0.999, 0.059], ["Ga", 0.6664, 0.166, 0.0587], ["Ga", 0.8341, 0.4991, 0.0593], ["Ga", 0.0007, 0.8325, 0.0594], ["Ga", 0.0009, 0.3329, 0.0589], ["N", 0.0, 0.5, 0.0734], ["N", 0.1667, 0.8333, 0.0734], ["N", 0.0, 0.0, 0.0734], ["N", 0.1667, 0.3333, 0.0734], ["N", 0.3333, 0.6667, 0.0734], ["N", 0.3333, 0.1667, 0.0734], ["N", 0.5, 0.5, 0.0734], ["N", 0.6667, 0.8333, 0.0734], ["N", 0.5, 0.0, 0.0734], ["N", 0.6667, 0.3333, 0.0734], ["N", 0.8333, 0.6667, 0.0734], ["N", 0.8333, 0.1667, 0.0734], ["Ga", 0.0, 0.5, 0.1177], ["Ga", 0.1667, 0.8333, 0.1177], ["Ga", 0.0, 0.0, 0.1177], ["Ga", 0.1667, 0.3333, 0.1177], ["Ga", 0.3333, 0.6667, 0.1177], ["Ga", 0.3333, 0.1667, 0.1177], ["Ga", 0.5, 0.5, 0.1177], ["Ga", 0.6667, 0.8333, 0.1177], ["Ga", 0.5, 0.0, 0.1177], ["Ga", 0.6667, 0.3333, 0.1177], ["Ga", 0.8333, 0.6667, 0.1177], ["Ga", 0.8333, 0.1667, 0.1177], ["N", 0.1667, 0.6667, 0.1323], ["N", 0.3333, 1.0, 0.1323], ["N", 0.1667, 0.1667, 0.1323], ["N", 0.3333, 0.5, 0.1323], ["N", 0.5, 0.8333, 0.1323], ["N", 0.5, 0.3333, 0.1323], ["N", 0.6667, 0.6667, 0.1323], ["N", 0.8333, 1.0, 0.1323], ["N", 0.6667, 0.1667, 0.1323], ["N", 0.8333, 0.5, 0.1323], ["N", 0.0, 0.8333, 0.1323], ["N", 1.0, 0.3333, 0.1323], ["Ga", 0.1667, 0.6667, 0.1766], ["Ga", 0.3333, 1.0, 0.1766], ["Ga", 0.1667, 0.1667, 0.1766], ["Ga", 0.3333, 0.5, 0.1766], ["Ga", 0.5, 0.8333, 0.1766], ["Ga", 0.5, 0.3333, 0.1766], ["Ga", 0.6667, 0.6667, 0.1766], ["Ga", 0.8333, 1.0, 0.1766], ["Ga", 0.6667, 0.1667, 0.1766], ["Ga", 0.8333, 0.5, 0.1766], ["Ga", 0.0, 0.8333, 0.1766], ["Ga", 1.0, 0.3333, 0.1766], ["N", 0.0, 0.5, 0.1911], ["N", 0.1667, 0.8333, 0.1911], ["N", 0.0, 0.0, 0.1911], ["N", 0.1667, 0.3333, 0.1911], ["N", 0.3333, 0.6667, 0.1911], ["N", 0.3333, 0.1667, 0.1911], ["N", 0.5, 0.5, 0.1911], ["N", 0.6667, 0.8333, 0.1911], ["N", 0.5, 0.0, 0.1911], ["N", 0.6667, 0.3333, 0.1911], ["N", 0.8333, 0.6667, 0.1911], ["N", 0.8333, 0.1667, 0.1911], ["Ga", 0.0, 0.5, 0.2355], ["Ga", 0.1667, 0.8333, 0.2355], ["Ga", 0.0, 0.0, 0.2355], ["Ga", 0.1667, 0.3333, 0.2355], ["Ga", 0.3333, 0.6667, 0.2355], ["Ga", 0.3333, 0.1667, 0.2355], ["Ga", 0.5, 0.5, 0.2355], ["Ga", 0.6667, 0.8333, 0.2355], ["Ga", 0.5, 0.0, 0.2355], ["Ga", 0.6667, 0.3333, 0.2355], ["Ga", 0.8333, 0.6667, 0.2355], ["Ga", 0.8333, 0.1667, 0.2355], ["N", 0.1667, 0.6667, 0.25], ["N", 0.3333, 1.0, 0.25], ["N", 0.1667, 0.1667, 0.25], ["N", 0.3333, 0.5, 0.25], ["N", 0.5, 0.8333, 0.25], ["N", 0.5, 0.3333, 0.25], ["N", 0.6667, 0.6667, 0.25], ["N", 0.8333, 1.0, 0.25], ["N", 0.6667, 0.1667, 0.25], ["N", 0.8333, 0.5, 0.25], ["N", 0.0, 0.8333, 0.25], ["N", 1.0, 0.3333, 0.25], ["H", 0.3333, 1.0, 0.2731], ["H", 0.1667, 0.1667, 0.2731], ["H", 0.3333, 0.5, 0.2731], ["H", 0.5, 0.8333, 0.2731], ["H", 0.6667, 0.6667, 0.2731], ["H", 0.6667, 0.1667, 0.2731], ["H", 0.8333, 0.5, 0.2731], ["H", 0.0, 0.8333, 0.2731], ["H", 1.0, 0.3333, 0.2731], ["O", 0.8222, 0.8553, 0.7358], ["Ta", 0.0658, 0.4612, 0.8157], ["Ta", 0.0893, 0.1429, 0.8154], ["N", 0.541, 0.3396, 0.91], ["O", 0.0836, 0.0504, 0.85], ["N", 0.6687, 0.9034, 0.6803], ["N", 0.6817, 0.9867, 0.7386], ["O", 0.0847, 0.7372, 0.7337], ["Ta", 0.1957, 0.8463, 0.8113], ["Zr", 0.3177, 0.3011, 0.9277], ["N", 0.0346, 0.8474, 0.8993], ["O", 0.1853, 0.8359, 0.959], ["N", 0.6336, 0.3629, 0.6798], ["O", 0.6742, 0.6286, 0.9143], ["Zr", 0.7141, 0.639, 0.8255], ["Ta", 0.5279, 0.1635, 0.932], ["O", 0.3636, 0.886, 0.7311], ["Ta", 0.6821, 0.0842, 0.6992], ["O", 0.6124, 0.7518, 0.831], ["O", 0.4519, 0.7105, 0.7231], ["N", 0.1547, 0.3296, 0.6822], ["Ta", 0.9439, 0.8986, 0.7681], ["O", 0.1061, 0.9435, 0.7968], ["N", 0.8123, 0.2581, 0.7261], ["Ta", 0.4163, 0.3424, 0.7673], ["O", 0.0536, 0.2825, 0.8283], ["O", 0.6315, 0.793, 0.9585], ["O", 0.6542, 0.2957, 0.8479], ["O", 0.3482, 0.4374, 0.7442], ["O", 0.3691, 0.7154, 0.8399], ["Ta", 0.0178, 0.565, 0.7555], ["O", 0.5739, 0.7623, 0.8934], ["Ta", 0.1329, 0.1377, 0.7092], ["N", 0.1606, 0.6515, 0.9083], ["O", 0.4848, 0.7904, 0.7786], ["O", 0.5476, 0.4812, 0.8488], ["O", 0.8307, 0.7264, 0.7874], ["Ta", 0.5234, 0.6533, 0.9308], ["O", 0.0218, 0.0273, 0.6779], ["O", 0.6352, 0.6234, 0.7159], ["N", 0.6716, 0.166, 0.9081], ["O", 0.3528, 0.0481, 0.9079], ["Ta", 0.0082, 0.6754, 0.8758], ["Ta", 0.2022, 0.0194, 0.881], ["O", 0.42, 0.8762, 0.8952], ["Ta", 0.6457, 0.8071, 0.7175], ["O", 0.187, 0.828, 0.6765], ["Ta", 0.725, 0.5022, 0.9304], ["Ta", 0.5548, 0.1443, 0.8212], ["O", 0.9794, 0.4711, 0.6746], ["O", 0.039, 0.4849, 0.9607], ["O", 0.9441, 0.931, 0.9628], ["O", 0.8414, 0.1603, 0.9597], ["Ta", 0.0029, 0.3514, 0.7014], ["O", 0.5684, 0.3691, 0.7344], ["Ta", 0.964, 0.9505, 0.9216], ["Ta", 0.5022, 0.9646, 0.7634], ["N", 0.343, 0.6771, 0.9529], ["Ta", 0.8669, 0.1713, 0.7599], ["N", 0.1333, 0.1072, 0.9162], ["Ta", 0.732, 0.5313, 0.7066], ["Ta", 0.6905, 0.3111, 0.7603], ["O", 0.3713, 0.1948, 0.9583], ["Ta", 0.8405, 0.1743, 0.9186], ["O", 0.3117, 0.166, 0.6768], ["O", 0.3095, 0.2481, 0.8789], ["O", 0.4806, 0.0003, 0.9574], ["O", 0.8651, 0.5304, 0.9041], ["N", 0.5184, 0.0723, 0.679], ["O", 0.2515, 0.5111, 0.8029], ["O", 0.8481, 0.6543, 0.6775], ["O", 0.2954, 0.6554, 0.6766], ["N", 0.1823, 0.8484, 0.8534], ["N", 0.873, 0.6709, 0.8501], ["Ta", 0.1574, 0.4947, 0.9299], ["O", 0.3252, 0.2023, 0.7315], ["O", 0.0278, 0.5248, 0.8505], ["O", 0.0844, 0.99, 0.7367], ["O", 0.3937, 0.1279, 0.8453], ["O", 0.3393, 0.4975, 0.9121], ["N", 0.3892, 0.9689, 0.7966], ["O", 0.0088, 0.3365, 0.9069], ["O", 0.8471, 0.1871, 0.674], ["Ta", 0.4742, 0.2081, 0.7007], ["N", 0.1305, 0.5283, 0.7259], ["N", 0.8258, 0.508, 0.7432], ["O", 0.8411, 0.0138, 0.9037], ["O", 0.8236, 0.6199, 0.962], ["N", 0.9291, 0.3687, 0.7809], ["N", 0.9275, 0.049, 0.7877], ["O", 0.4538, 0.4931, 0.6745], ["O", 0.6665, 0.3275, 0.9585], ["O", 0.5494, 0.1391, 0.7351], ["O", 0.5129, 0.5329, 0.7908], ["Ta", 0.4432, 0.6503, 0.806], ["O", 0.4976, 0.4936, 0.9571], ["Zr", 0.3398, 0.516, 0.7039], ["Ta", 0.2973, 0.8054, 0.9321], ["Ta", 0.2273, 0.7424, 0.7073], ["N", 0.0176, 0.2005, 0.7326], ["N", 0.1071, 0.6532, 0.7945], ["O", 0.19, 0.3442, 0.9563], ["O", 0.2628, 0.2403, 0.7942], ["Ta", 0.512, 0.8444, 0.8651], ["Ta", 0.5015, 0.3154, 0.8672], ["N", 0.67, 0.1356, 0.7842], ["O", 0.5976, 0.0164, 0.8436], ["N", 0.5583, 0.301, 0.7902]]}, "structure_after_r2scan": {"lattice_angstrom": [[9.567, 5.524, 0.0], [-9.567, 5.524, 0.0], [0.0, 0.0, 44.115]], "sites_fractional": [["Ga", 0.9948, 0.4987, 0.6349], ["Ga", 0.1658, 0.8358, 0.6363], ["Ga", 0.0042, 0.0085, 0.638], ["Ga", 0.1652, 0.3369, 0.6373], ["Ga", 0.328, 0.6688, 0.6361], ["Ga", 0.3307, 0.1717, 0.6346], ["Ga", 0.4967, 0.5051, 0.6339], ["Ga", 0.6662, 0.8407, 0.6381], ["Ga", 0.5002, 0.0071, 0.6367], ["Ga", 0.6648, 0.3386, 0.6368], ["Ga", 0.8337, 0.6694, 0.6359], ["Ga", 0.8353, 0.1708, 0.6324], ["N", 0.1618, 0.668, 0.6215], ["N", 0.3321, 0.0035, 0.6219], ["N", 0.1663, 0.1724, 0.6212], ["N", 0.3278, 0.5037, 0.6207], ["N", 0.4972, 0.837, 0.6227], ["N", 0.498, 0.3374, 0.6208], ["N", 0.668, 0.6742, 0.6223], ["N", 0.8354, 0.0016, 0.6218], ["N", 0.6672, 0.1725, 0.621], ["N", 0.8306, 0.5022, 0.6209], ["N", 0.0006, 0.8393, 0.6229], ["N", 0.0016, 0.3365, 0.6201], ["Ga", 0.1662, 0.6668, 0.5773], ["Ga", 0.3334, 0.0003, 0.5774], ["Ga", 0.1662, 0.1676, 0.5772], ["Ga", 0.3317, 0.5001, 0.577], ["Ga", 0.4998, 0.8338, 0.5779], ["Ga", 0.5, 0.3338, 0.5769], ["Ga", 0.6674, 0.6684, 0.5777], ["Ga", 0.8339, 0.9992, 0.5774], ["Ga", 0.6663, 0.1678, 0.577], ["Ga", 0.8326, 0.4998, 0.5771], ["Ga", 0.0002, 0.8345, 0.5779], ["Ga", 0.0014, 0.3342, 0.5766], ["N", 0.0, 0.5, 0.5626], ["N", 0.1667, 0.8333, 0.5626], ["N", 0.0, 0.0, 0.5626], ["N", 0.1667, 0.3333, 0.5626], ["N", 0.3333, 0.6667, 0.5626], ["N", 0.3333, 0.1667, 0.5626], ["N", 0.5, 0.5, 0.5626], ["N", 0.6667, 0.8333, 0.5626], ["N", 0.5, 0.0, 0.5626], ["N", 0.6667, 0.3333, 0.5626], ["N", 0.8333, 0.6667, 0.5626], ["N", 0.8333, 0.1667, 0.5626], ["Ga", 0.0, 0.5, 0.5183], ["Ga", 0.1667, 0.8333, 0.5183], ["Ga", 0.0, 0.0, 0.5183], ["Ga", 0.1667, 0.3333, 0.5183], ["Ga", 0.3333, 0.6667, 0.5183], ["Ga", 0.3333, 0.1667, 0.5183], ["Ga", 0.5, 0.5, 0.5183], ["Ga", 0.6667, 0.8333, 0.5183], ["Ga", 0.5, 0.0, 0.5183], ["Ga", 0.6667, 0.3333, 0.5183], ["Ga", 0.8333, 0.6667, 0.5183], ["Ga", 0.8333, 0.1667, 0.5183], ["N", 0.1667, 0.6667, 0.5037], ["N", 0.3333, 1.0, 0.5037], ["N", 0.1667, 0.1667, 0.5037], ["N", 0.3333, 0.5, 0.5037], ["N", 0.5, 0.8333, 0.5037], ["N", 0.5, 0.3333, 0.5037], ["N", 0.6667, 0.6667, 0.5037], ["N", 0.8333, 1.0, 0.5037], ["N", 0.6667, 0.1667, 0.5037], ["N", 0.8333, 0.5, 0.5037], ["N", 0.0, 0.8333, 0.5037], ["N", 1.0, 0.3333, 0.5037], ["Ga", 0.1667, 0.6667, 0.4594], ["Ga", 0.3333, 1.0, 0.4594], ["Ga", 0.1667, 0.1667, 0.4594], ["Ga", 0.3333, 0.5, 0.4594], ["Ga", 0.5, 0.8333, 0.4594], ["Ga", 0.5, 0.3333, 0.4594], ["Ga", 0.6667, 0.6667, 0.4594], ["Ga", 0.8333, 1.0, 0.4594], ["Ga", 0.6667, 0.1667, 0.4594], ["Ga", 0.8333, 0.5, 0.4594], ["Ga", 0.0, 0.8333, 0.4594], ["Ga", 1.0, 0.3333, 0.4594], ["N", 0.0, 0.5, 0.4449], ["N", 0.1667, 0.8333, 0.4449], ["N", 0.0, 0.0, 0.4449], ["N", 0.1667, 0.3333, 0.4449], ["N", 0.3333, 0.6667, 0.4449], ["N", 0.3333, 0.1667, 0.4449], ["N", 0.5, 0.5, 0.4449], ["N", 0.6667, 0.8333, 0.4449], ["N", 0.5, 0.0, 0.4449], ["N", 0.6667, 0.3333, 0.4449], ["N", 0.8333, 0.6667, 0.4449], ["N", 0.8333, 0.1667, 0.4449], ["Ga", 0.0, 0.5, 0.4005], ["Ga", 0.1667, 0.8333, 0.4005], ["Ga", 0.0, 0.0, 0.4005], ["Ga", 0.1667, 0.3333, 0.4005], ["Ga", 0.3333, 0.6667, 0.4005], ["Ga", 0.3333, 0.1667, 0.4005], ["Ga", 0.5, 0.5, 0.4005], ["Ga", 0.6667, 0.8333, 0.4005], ["Ga", 0.5, 0.0, 0.4005], ["Ga", 0.6667, 0.3333, 0.4005], ["Ga", 0.8333, 0.6667, 0.4005], ["Ga", 0.8333, 0.1667, 0.4005], ["N", 0.1667, 0.6667, 0.386], ["N", 0.3333, 1.0, 0.386], ["N", 0.1667, 0.1667, 0.386], ["N", 0.3333, 0.5, 0.386], ["N", 0.5, 0.8333, 0.386], ["N", 0.5, 0.3333, 0.386], ["N", 0.6667, 0.6667, 0.386], ["N", 0.8333, 1.0, 0.386], ["N", 0.6667, 0.1667, 0.386], ["N", 0.8333, 0.5, 0.386], ["N", 0.0, 0.8333, 0.386], ["N", 1.0, 0.3333, 0.386], ["H", 0.3333, 1.0, 0.3629], ["H", 0.1667, 0.1667, 0.3629], ["H", 0.3333, 0.5, 0.3629], ["H", 0.5, 0.8333, 0.3629], ["H", 0.6667, 0.6667, 0.3629], ["H", 0.6667, 0.1667, 0.3629], ["H", 0.8333, 0.5, 0.3629], ["H", 0.0, 0.8333, 0.3629], ["H", 1.0, 0.3333, 0.3629], ["Ga", 0.0055, 0.4956, 0.001], ["Ga", 0.168, 0.8304, 0.0005], ["Ga", 0.9974, 0.9909, 0.0012], ["Ga", 0.1686, 0.3297, 0.9982], ["Ga", 0.3356, 0.6653, 0.9976], ["Ga", 0.3373, 0.1656, 0.9993], ["Ga", 0.5016, 0.4966, 0.9999], ["Ga", 0.6658, 0.8278, 0.9996], ["Ga", 0.4981, 0.9959, 0.0003], ["Ga", 0.6695, 0.3312, 0.0011], ["Ga", 0.8357, 0.6613, 0.0016], ["Ga", 0.8352, 0.1626, 0.0014], ["N", 0.1709, 0.6648, 0.0146], ["N", 0.3339, 0.9993, 0.0148], ["N", 0.1668, 0.1616, 0.0131], ["N", 0.3346, 0.4985, 0.0135], ["N", 0.5002, 0.8309, 0.014], ["N", 0.5029, 0.3322, 0.0149], ["N", 0.6682, 0.6629, 0.0146], ["N", 0.8312, 0.9937, 0.0147], ["N", 0.6668, 0.1624, 0.0142], ["N", 0.8378, 0.4934, 0.0153], ["N", 0.0016, 0.827, 0.0155], ["N", 0.0031, 0.3269, 0.015], ["Ga", 0.1679, 0.6667, 0.0586], ["Ga", 0.3333, 0.0002, 0.0587], ["Ga", 0.167, 0.1666, 0.0581], ["Ga", 0.3333, 0.5003, 0.058], ["Ga", 0.4996, 0.8326, 0.0583], ["Ga", 0.5002, 0.3335, 0.0589], ["Ga", 0.6666, 0.6662, 0.0587], ["Ga", 0.8325, 0.9987, 0.0589], ["Ga", 0.6664, 0.1659, 0.0587], ["Ga", 0.8342, 0.499, 0.0591], ["Ga", 0.0006, 0.8324, 0.0592], ["Ga", 0.001, 0.3326, 0.0589], ["N", 0.0, 0.5, 0.0734], ["N", 0.1667, 0.8333, 0.0734], ["N", 0.0, 0.0, 0.0734], ["N", 0.1667, 0.3333, 0.0734], ["N", 0.3333, 0.6667, 0.0734], ["N", 0.3333, 0.1667, 0.0734], ["N", 0.5, 0.5, 0.0734], ["N", 0.6667, 0.8333, 0.0734], ["N", 0.5, 0.0, 0.0734], ["N", 0.6667, 0.3333, 0.0734], ["N", 0.8333, 0.6667, 0.0734], ["N", 0.8333, 0.1667, 0.0734], ["Ga", 0.0, 0.5, 0.1177], ["Ga", 0.1667, 0.8333, 0.1177], ["Ga", 0.0, 0.0, 0.1177], ["Ga", 0.1667, 0.3333, 0.1177], ["Ga", 0.3333, 0.6667, 0.1177], ["Ga", 0.3333, 0.1667, 0.1177], ["Ga", 0.5, 0.5, 0.1177], ["Ga", 0.6667, 0.8333, 0.1177], ["Ga", 0.5, 0.0, 0.1177], ["Ga", 0.6667, 0.3333, 0.1177], ["Ga", 0.8333, 0.6667, 0.1177], ["Ga", 0.8333, 0.1667, 0.1177], ["N", 0.1667, 0.6667, 0.1323], ["N", 0.3333, 1.0, 0.1323], ["N", 0.1667, 0.1667, 0.1323], ["N", 0.3333, 0.5, 0.1323], ["N", 0.5, 0.8333, 0.1323], ["N", 0.5, 0.3333, 0.1323], ["N", 0.6667, 0.6667, 0.1323], ["N", 0.8333, 1.0, 0.1323], ["N", 0.6667, 0.1667, 0.1323], ["N", 0.8333, 0.5, 0.1323], ["N", 0.0, 0.8333, 0.1323], ["N", 1.0, 0.3333, 0.1323], ["Ga", 0.1667, 0.6667, 0.1766], ["Ga", 0.3333, 1.0, 0.1766], ["Ga", 0.1667, 0.1667, 0.1766], ["Ga", 0.3333, 0.5, 0.1766], ["Ga", 0.5, 0.8333, 0.1766], ["Ga", 0.5, 0.3333, 0.1766], ["Ga", 0.6667, 0.6667, 0.1766], ["Ga", 0.8333, 1.0, 0.1766], ["Ga", 0.6667, 0.1667, 0.1766], ["Ga", 0.8333, 0.5, 0.1766], ["Ga", 0.0, 0.8333, 0.1766], ["Ga", 1.0, 0.3333, 0.1766], ["N", 0.0, 0.5, 0.1911], ["N", 0.1667, 0.8333, 0.1911], ["N", 0.0, 0.0, 0.1911], ["N", 0.1667, 0.3333, 0.1911], ["N", 0.3333, 0.6667, 0.1911], ["N", 0.3333, 0.1667, 0.1911], ["N", 0.5, 0.5, 0.1911], ["N", 0.6667, 0.8333, 0.1911], ["N", 0.5, 0.0, 0.1911], ["N", 0.6667, 0.3333, 0.1911], ["N", 0.8333, 0.6667, 0.1911], ["N", 0.8333, 0.1667, 0.1911], ["Ga", 0.0, 0.5, 0.2355], ["Ga", 0.1667, 0.8333, 0.2355], ["Ga", 0.0, 0.0, 0.2355], ["Ga", 0.1667, 0.3333, 0.2355], ["Ga", 0.3333, 0.6667, 0.2355], ["Ga", 0.3333, 0.1667, 0.2355], ["Ga", 0.5, 0.5, 0.2355], ["Ga", 0.6667, 0.8333, 0.2355], ["Ga", 0.5, 0.0, 0.2355], ["Ga", 0.6667, 0.3333, 0.2355], ["Ga", 0.8333, 0.6667, 0.2355], ["Ga", 0.8333, 0.1667, 0.2355], ["N", 0.1667, 0.6667, 0.25], ["N", 0.3333, 1.0, 0.25], ["N", 0.1667, 0.1667, 0.25], ["N", 0.3333, 0.5, 0.25], ["N", 0.5, 0.8333, 0.25], ["N", 0.5, 0.3333, 0.25], ["N", 0.6667, 0.6667, 0.25], ["N", 0.8333, 1.0, 0.25], ["N", 0.6667, 0.1667, 0.25], ["N", 0.8333, 0.5, 0.25], ["N", 0.0, 0.8333, 0.25], ["N", 1.0, 0.3333, 0.25], ["H", 0.3333, 1.0, 0.2731], ["H", 0.1667, 0.1667, 0.2731], ["H", 0.3333, 0.5, 0.2731], ["H", 0.5, 0.8333, 0.2731], ["H", 0.6667, 0.6667, 0.2731], ["H", 0.6667, 0.1667, 0.2731], ["H", 0.8333, 0.5, 0.2731], ["H", 0.0, 0.8333, 0.2731], ["H", 1.0, 0.3333, 0.2731], ["O", 0.8389, 0.8175, 0.7295], ["Ta", 0.0682, 0.4397, 0.8157], ["Ta", 0.0852, 0.1056, 0.8101], ["N", 0.542, 0.333, 0.9088], ["O", 0.0895, 0.0351, 0.8474], ["N", 0.6719, 0.8815, 0.6809], ["N", 0.6897, 0.9545, 0.7403], ["O", 0.0813, 0.7352, 0.7381], ["Ta", 0.2046, 0.8265, 0.8111], ["Zr", 0.3184, 0.2924, 0.9263], ["N", 0.0365, 0.8357, 0.897], ["O", 0.1842, 0.8291, 0.9592], ["N", 0.6358, 0.3474, 0.6794], ["O", 0.6755, 0.622, 0.9145], ["Zr", 0.7246, 0.598, 0.8198], ["Ta", 0.5289, 0.157, 0.9315], ["O", 0.3636, 0.8598, 0.7327], ["Ta", 0.6849, 0.0579, 0.7005], ["O", 0.6334, 0.7168, 0.8244], ["O", 0.4631, 0.6864, 0.7266], ["N", 0.1542, 0.3339, 0.6811], ["Ta", 0.9593, 0.8612, 0.7622], ["O", 0.1135, 0.9184, 0.795], ["N", 0.8141, 0.2271, 0.7277], ["Ta", 0.4232, 0.3072, 0.7658], ["O", 0.0293, 0.2368, 0.8175], ["O", 0.6315, 0.7876, 0.9586], ["O", 0.6558, 0.2829, 0.8468], ["O", 0.3199, 0.3532, 0.732], ["O", 0.3918, 0.7031, 0.8406], ["Ta", 0.0186, 0.5521, 0.7568], ["O", 0.5827, 0.7563, 0.8932], ["Ta", 0.1616, 0.1531, 0.711], ["N", 0.1616, 0.6425, 0.9085], ["O", 0.4775, 0.7626, 0.7807], ["O", 0.5378, 0.4563, 0.8431], ["O", 0.8474, 0.6859, 0.783], ["Ta", 0.5252, 0.6471, 0.9311], ["O", 0.0455, 0.046, 0.6791], ["O", 0.6259, 0.5866, 0.7219], ["N", 0.6727, 0.1561, 0.9087], ["O", 0.353, 0.0386, 0.9082], ["Ta", 0.0129, 0.6641, 0.8753], ["Ta", 0.2085, 0.0113, 0.8789], ["O", 0.4182, 0.8658, 0.8953], ["Ta", 0.6555, 0.7816, 0.7176], ["O", 0.1795, 0.8265, 0.6781], ["Ta", 0.7263, 0.4957, 0.93], ["Ta", 0.5629, 0.1244, 0.8206], ["O", 0.9728, 0.4608, 0.6759], ["O", 0.0432, 0.4798, 0.9612], ["O", 0.9536, 0.9314, 0.9619], ["O", 0.8433, 0.1551, 0.9598], ["Ta", 0.001, 0.3401, 0.702], ["O", 0.5789, 0.3418, 0.7333], ["Ta", 0.9677, 0.9403, 0.9204], ["Ta", 0.5112, 0.9396, 0.7639], ["N", 0.3428, 0.6723, 0.953], ["Ta", 0.8791, 0.1503, 0.7619], ["N", 0.1345, 0.0984, 0.914], ["Ta", 0.7312, 0.5141, 0.7064], ["Ta", 0.7055, 0.2897, 0.7589], ["O", 0.3685, 0.1901, 0.9579], ["Ta", 0.8428, 0.1647, 0.9186], ["O", 0.329, 0.1755, 0.6776], ["O", 0.3109, 0.2346, 0.8778], ["O", 0.4802, 0.9976, 0.958], ["O", 0.8688, 0.5237, 0.9045], ["N", 0.5232, 0.0491, 0.6794], ["O", 0.255, 0.4819, 0.809], ["O", 0.8355, 0.6466, 0.6773], ["O", 0.299, 0.6598, 0.6785], ["N", 0.1878, 0.8335, 0.8532], ["N", 0.8752, 0.6422, 0.8479], ["Ta", 0.1582, 0.4858, 0.9299], ["O", 0.3457, 0.1499, 0.7343], ["O", 0.0325, 0.4972, 0.8513], ["O", 0.0992, 0.9959, 0.7354], ["O", 0.398, 0.1099, 0.8462], ["O", 0.3409, 0.4917, 0.9122], ["N", 0.4009, 0.951, 0.7981], ["O", 0.0118, 0.328, 0.9075], ["O", 0.846, 0.1734, 0.6747], ["Ta", 0.4821, 0.1851, 0.7007], ["N", 0.1298, 0.5237, 0.7266], ["N", 0.8317, 0.4833, 0.7405], ["O", 0.8429, 0.0032, 0.9044], ["O", 0.8234, 0.6148, 0.9617], ["N", 0.9262, 0.3564, 0.7799], ["N", 0.9257, 0.0005, 0.7818], ["O", 0.4737, 0.5239, 0.6738], ["O", 0.6647, 0.3219, 0.9584], ["O", 0.5622, 0.1092, 0.7346], ["O", 0.4899, 0.4956, 0.7822], ["Ta", 0.4515, 0.6226, 0.8066], ["O", 0.4996, 0.4904, 0.9573], ["Zr", 0.3426, 0.51, 0.7038], ["Ta", 0.2948, 0.7981, 0.932], ["Ta", 0.2172, 0.7352, 0.7082], ["N", 0.0336, 0.2027, 0.7343], ["N", 0.1172, 0.6318, 0.7962], ["O", 0.193, 0.3382, 0.9563], ["O", 0.2627, 0.212, 0.7913], ["Ta", 0.5184, 0.8391, 0.8666], ["Ta", 0.5031, 0.3016, 0.8653], ["N", 0.6786, 0.1129, 0.7852], ["O", 0.6156, 0.0096, 0.8448], ["N", 0.5615, 0.2755, 0.7888]]}, "definitions": "The barrier for holes is the channel's valence edge less the insulator's, and that for electrons is the insulator's conduction edge less the channel's. By our own rule, the glass's valence edge passes over one filled level for every 20 anions, which in oxides usually puts it 0.2 to 0.7 eV under the highest, and with nitrogen can put it further. Its conduction edge passes over up to as many empty levels that are spread over fewer than ten atoms.", "run_times": ["r²SCAN and HSE06 on the channel's crystal (4 atoms): 11 s on 16 vCPUs (Intel Xeon).", "melt, quench and vibrations of the glass with PET-MAD, 6 runs (97 atoms): 1,882 to 1,998 s each on 4 vCPUs (AMD EPYC).", "r²SCAN relaxation of the glass in the DFT code, 6 runs (97 atoms): 167 to 480 s each on 16 vCPUs (AMD EPYC).", "levels of the glass in the DFT code, once with HSE06 and twice with dielectric-dependent PBE0, 6 runs (97 atoms): 187 to 452 s each on 16 vCPUs (AMD EPYC, Intel Xeon).", "melt and quench of the insulator on the channel with PET-MAD, 10 runs (276 atoms): 668 to 2,057 s each on 16 vCPUs (AMD EPYC, Intel Xeon).", "r²SCAN relaxation of the stack in the DFT code, 10 runs (366 atoms): 450 to 1,135 s each on 16 vCPUs (AMD EPYC, Intel Xeon)."]}